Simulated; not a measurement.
{"formula": "TiVGa", "space_group": "P4/nmm", "property": "relaxed structure and formation energy", "method": {"name": "r²SCAN", "program": "dft", "known_error": "On alloys and other crystals with few anions or none in our tests, it missed measured formation enthalpies by 0.05 eV per atom and volumes by 1.5% on average. Its competing phases and elements may have used any of our builds. Put on one zero, their energies agreed within 0.13 meV per atom in nine of ten, but about one magnetic run in fifty ended in another state."}, "notes": ["A learned potential took the relaxation's first steps, and DFT finished it. No distortion of lower symmetry was looked for, except any that an order of spins or orbitals brings, so the crystal may be unstable against one.", "The hull is built from a list of measured and predicted phases of these elements, in the same method. Most of those were relaxed by a learned potential and then loosely by DFT, which in a few left the potential's cell as it was.", "In our tests the cohesive energies of 22 transition metals missed by 0.4 eV per atom on average, and a compound carries its elements' errors in proportion.", "The states at the Fermi level are averaged over about 0.1 eV.", "The formation energy is relative to ω-Ti (lower in r²SCAN than its usual form), bcc V and α-Ga.", "Our list of phases has no other structure of this formula, so none was compared."], "structure": {"origin_choice": 2, "cell": {"a": 3.124, "c": 9.182}, "sites": [["Ti", "2c", 0.25, 0.25, 0.0934], ["V", "2c", 0.25, 0.25, 0.4327], ["Ga", "2c", 0.25, 0.25, 0.726]], "relaxed_in": "r²SCAN", "before_relaxation": {"source": "a calculated one from the Alexandria database", "space_group": "P4/nmm", "origin_choice": 2, "cell": {"a": 3.155, "c": 9.144}, "sites": [["Ti", "2c", 0.25, 0.25, 0.0924], ["V", "2c", 0.25, 0.25, 0.4317], ["Ga", "2c", 0.25, 0.25, 0.7283]]}}, "values": {"formation_energy_eV_per_atom": -0.32, "energy_above_hull_meV_per_atom": 99, "cohesive_energy_eV_per_atom": 4.38, "band_gap_eV": 0.0, "states_at_fermi_level_per_eV_per_atom": 0.65, "unenhanced_sommerfeld_coefficient_mJ_per_K2_per_mol_of_atoms": 1.52, "density_g_per_cm3": 6.24, "volume_Å3_per_atom": 14.94, "magnetic_order": "none", "list_of_orders": [{"order": "no moments", "energy_meV_per_magnetic_atom": 0}, {"order": "spins opposed in all of the V–V pairs at 2.53 Å (0.4 μB on V)", "energy_meV_per_magnetic_atom": 0.1}], "dimensions_of_bonding": 3, "is_polar": false, "nearest_neighbours_Å": {"V–V": 2.53, "V–Ga": 2.65, "Ti–Ga": 2.76}, "neighbours": {"Ti": "4 Ga at 2.76 Å, 8 Ti (4 at 2.80 and 4 at 3.12 Å) and 1 V at 3.12 Å", "V": "8 V (4 at 2.53 and 4 at 3.12 Å), 5 Ga (4 at 2.65 and 1 at 2.69 Å) and 1 Ti at 3.12 Å", "Ga": "5 V (4 at 2.65 and 1 at 2.69 Å), 4 Ti at 2.76 Å and 4 Ga at 3.12 Å"}, "lowest_mixture_of_other_formulas": [{"formula": "Ti4VGa3", "space_group": "I4/mcm", "share_of_atoms": 0.667, "formation_energy_eV_per_atom": -0.49, "structure_is_by_analogy": true}, {"formula": "V3Ga", "space_group": "Fm-3m", "share_of_atoms": 0.333, "formation_energy_eV_per_atom": -0.278, "structure_is_from": "our own calculations"}], "energy_above_that_mixture_meV_per_atom": 99}, "notes_on_the_results": {"notes": ["This is the lowest state found from nine collinear starts. The list's distances and energies, per V, are from rougher runs with fewer k-points, on the structure relaxed from parallel spins."]}, "run_times": {"relaxation_and_ground_state": ["The learned potential PET-OMat, first guess at the structure, which DFT may not use (6 atoms): 14 s on 4 vCPUs (AMD EPYC).", "r²SCAN single point, 14 runs: from 6 s (6 atoms, 486 k-points, light settings) to 39 s (6 atoms, 968 k-points, spin-polarised) on 4 vCPUs (AMD EPYC), summing to 3.7 min.", "r²SCAN single point, 3 runs (spin-polarised, light settings): from 13 s (12 atoms, 294 k-points) to 1.8 min (24 atoms, 320 k-points) on 16 vCPUs (AMD EPYC), summing to 2.2 min.", "r²SCAN relaxation (6 atoms, 392 k-points, 6 steps): 14 s on 4 vCPUs (AMD EPYC).", "r²SCAN single point with band energies (6 atoms, 486 k-points, bands at 234 k-points): 15 s on 4 vCPUs (AMD EPYC).", "Together these used 54 vCPU-minutes."]}}